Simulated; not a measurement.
{"formula": "Ca4Mn3O3(BO3)3(CO3)", "space_group": "P6_3", "property": "magnetic ground state among collinear orders", "method": {"name": "r²SCAN+U (U = 1.7 eV on Mn)", "program": "dft", "known_error": "On oxides and halides with a U in our tests, it told rightly whether a magnet has a net moment or is an antiferromagnet in 158 of 184, missed measured ordered moments by 0.3 μB on average, and gave an order to 10 of 11 that really have none. Its competing phases and elements may have used one too. Put on one zero, their energies agreed within 0.13 meV per atom in nine of ten, but about one magnetic run in fifty ended in another state."}, "notes": ["The moments are spins alone, and a site's is that within a sphere whose radius is about 0.4 of its atom's shortest bond.", "A label such as O2 counts that element's sites, in the structure's order.", "In our tests on oxides, the gap in r²SCAN with a U missed measured ones by 0.5 eV on average, and was about as often too wide as too narrow."], "caution": "Some of these results are doubtful; see the notes after them.", "structure": {"cell": {"a": 10.61, "c": 5.897}, "sites": [["Ca", "2b", "1/3", "2/3", 0], ["Ca", "6c", 0.132, 0.3017, 0.0039], ["Mn", "6c", 0.0007, 0.5003, 0.7529], ["B", "6c", 0.2175, 0.4482, 0.5029], ["C", "2a", 0, 0, 0.1851], ["O", "6c", 0.0521, 0.1386, 0.6812], ["O", "6c", 0.0835, 0.6848, 0.5006], ["O", "6c", 0.0935, 0.6206, 0.0035], ["O", "6c", 0.1675, 0.4697, 0.2976], ["O", "6c", 0.1711, 0.4737, 0.7083]], "relaxed_in": "r²SCAN+U (U = 1.7 eV on Mn)", "starting_structure": "a calculated one from the Materials Project"}, "values": {"magnetic_order": "ferromagnetic", "kind_of_order_is_decided_in_this_method": true, "net_moment_μB_per_formula_unit": 12.0, "magnetisation_T": 0.49, "site_moments_μB": {"Mn": 3.31, "O2": 0.07}, "list_of_orders": [{"order": "parallel spins", "energy_meV_per_magnetic_atom": 0}, {"order": "spins opposed in none of the Mn–Mn pairs at 2.95 Å and 1/3 at 5.29 Å", "energy_meV_per_magnetic_atom": 0.9}, {"order": "spins opposed in none of the Mn–Mn pairs at 2.95 Å and 2/3 at 5.29 Å", "energy_meV_per_magnetic_atom": 1.7}, {"order": "spins opposed in 1/3 of the Mn–Mn pairs at 2.95 Å and 1/3 at 5.29 Å", "energy_meV_per_magnetic_atom": 9.3}, {"order": "spins opposed in all of the Mn–Mn pairs at 2.95 Å and 2/3 at 5.29 Å", "energy_meV_per_magnetic_atom": 26}]}, "ground_state": {"method": "r²SCAN+U", "program": "dft", "energy_above_hull_meV_per_atom": 0}, "notes_on_the_results": {"notes": ["By their coarse meshes of k-points, the list's energies can be several meV off.", "This is the lowest state found from 15 collinear starts. The list's distances and energies, per Mn, are from rougher runs with fewer k-points, on the structure relaxed from parallel spins. With the full k-points, and relaxed only where that promised a gain, the best other state lies 0.9 meV per Mn higher. The list leaves out further states, from +10.2 up.", "The electrons with a U may settle in several states, and this is the lowest that a search found in this cell."]}}